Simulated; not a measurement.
{"formula": "SrMg2CrH8", "space_group": "P-3m1", "property": "band gap", "method": {"name": "HSE06, without phonons or spin–orbit coupling", "program": "dft", "known_error": "In our tests on 44 magnetic insulators of 3d metals, HSE06 missed the measured gap, mostly an edge of absorption, by 0.7 eV on average, and was usually too wide."}, "notes": ["The least direct gap is taken within one spin.", "HSE06's band edges were sought on its k-mesh, at points where the ground state's bands lie at or near their edges, and where its own levels pointed to a narrower gap. So a place that symmetry doesn't fix is usually taken from those bands, and is only rough.", "HSE06 can open a false gap in a magnetic chalcogenide, pnictide or intermetallic compound of V, Cr, Fe, Co or Ni that is really a metal, or make a real gap far too wide: in one of our tests three times the measured one.", "Coordinates of k are in the reciprocal axes of the conventional cell.", "The remaining notes are on the crystal's structure and ground state.", "r²SCAN can give a metal moments that are too large, or that the real one lacks, and can choose the wrong order.", "r²SCAN puts the magnetic metals Cr, Fe and Co too low in energy beside many of their compounds, so this crystal's energy above the hull may be too high."], "caution": "Some of these results are doubtful; see the notes after them.", "structure": {"cell": {"a": 4.626, "c": 6.593}, "sites": [["Sr", "1a", 0, 0, 0], ["Mg", "2d", "1/3", "2/3", 0.3716], ["Cr", "1b", 0, 0, 0.5], ["H", "2d", "1/3", "2/3", 0.0836], ["H", "6i", 0.169, 0.831, 0.6488]], "relaxed_in": "r²SCAN", "starting_structure": "a calculated one, made by putting other elements into a structure from the Materials Project or the Crystallography Open Database and relaxing it with the learned potential PET-OMat"}, "values": {"band_gap_eV": 1.22, "gap_type": "indirect", "valence_top_at": "H", "conduction_bottom_at": "Γ", "least_direct_gap_eV": 1.53, "least_direct_gap_at": "near k = (0.33, 0.17, 0)"}, "ground_state": {"method": "r²SCAN", "program": "dft", "energy_above_hull_meV_per_atom": 37, "band_gap_eV": 0.0, "magnetic_order": "ferromagnetic", "kind_of_order_is_decided_in_this_method": false}, "notes_on_the_results": {"notes": ["Both edges belong to the minority spin.", "HSE06's state is the lower of two that were found with the d or f orbitals filled differently, by 15 meV per atom.", "The structure was relaxed as a metal's, since r²SCAN leaves it no gap.", "The remaining notes are on the crystal's structure and ground state.", "The magnetic order is undecided, since the lowest states are too close to rank with confidence.", "The ground state's Fermi level lies about 0.7 eV above a gap of about 1.1 eV, with 1 electron between them for every 12 atoms."]}, "run_times": {"this_property": ["HSE06 single point with band energies (12 atoms, 144 k-points, bands at 2 k-points, spin-polarised): 34 s on 16 vCPUs (AMD EPYC).", "PBEsol+U single point (12 atoms, 36 k-points, spin-polarised): 8 s on 4 vCPUs (Intel Xeon).", "PBEsol+U search for the lowest filling of the orbitals (12 atoms, 36 k-points, spin-polarised, light settings): 25 s on 4 vCPUs (Intel Xeon).", "PBEsol+U single point, 5 runs (12 atoms, 36 k-points, spin-polarised): 5 to 10 s each on 4 vCPUs (Intel Xeon), summing to 30 s.", "HSE06 single point with band energies (12 atoms, 144 k-points, bands at 2 k-points, spin-polarised): 43 s on 16 vCPUs (Intel Xeon).", "Together these used 25 vCPU-minutes."]}}